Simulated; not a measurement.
{"formula": "La2CuGe3", "space_group": "Pmm2", "property": "plasma frequency and Fermi velocity", "method": {"name": "r²SCAN", "program": "The DFT code and BoltzTraP2 26.3.1", "known_error": "In our tests on 28 metals, its plasma frequencies missed the measured ones by 13% in the median and were mostly too high, most of all in the magnets Fe and FeSn, at 1.7 and 2.6 times the measured."}, "notes": ["BoltzTraP2 interpolated the bands from 640 irreducible k-points. The sums over the Fermi surface are at 300 K, without spin–orbit coupling. The plasma frequency is Drude's, unscreened. All electrons are taken to have one mean free path λ, which isn't calculated. Correlations that make electrons heavier are left out.", "These are the figures of the magnetic order that is given, and can change much with that order."], "caution": "The crystal's structure or ground state is in some doubt; see the notes after the results.", "structure": {"cell": {"a": 4.274, "b": 4.405, "c": 7.23}, "sites": [["La", "1a", 0, 0, 0], ["La", "1c", 0.5, 0, 0.4924], ["Cu", "1b", 0, 0.5, 0.6711], ["Ge", "1b", 0, 0.5, 0.3427], ["Ge", "1d", 0.5, 0.5, 0.1589], ["Ge", "1d", 0.5, 0.5, 0.814]], "relaxed_in": "r²SCAN", "starting_structure": "a calculated one from the Alexandria database"}, "values": {"plasma_frequency_eV": 3.26, "rms_fermi_velocity_1e5_m_per_s": 4.56, "resistivity_times_mean_free_path_1e-16_ohm_m2": 22.5, "lowest_plasma_frequency_eV": 2.92, "highest_plasma_frequency_eV": 3.77, "resistivity_times_mean_free_path_along_best_axis_1e-16_ohm_m2": 18.4, "resistivity_times_mean_free_path_along_worst_axis_1e-16_ohm_m2": 26.0, "spin_polarisation_of_current_percent": 8}, "ground_state": {"method": "r²SCAN", "program": "dft", "energy_above_hull_meV_per_atom": 35, "magnetic_order": "ferromagnetic", "kind_of_order_is_decided_in_this_method": false}, "notes_on_the_results": {"notes": ["The plasma frequency is 3.77 eV along a, 3.02 along c and 2.92 along b, with a root mean square of 3.26.", "The resistivity times λ is 18.4 × 10⁻¹⁶ Ω m² along a, 24.6 along b and 26.0 along c, with a harmonic mean of 22.5.", "The mean plasma frequency is 2.40 eV for the majority spin and 2.21 eV for the minority spin, which add in squares. In these sums the two spins have 0.22 and 0.22 states per eV and atom, with root-mean-square velocities of 4.77 and 4.35 × 10⁵ m/s. With one relaxation time, the current's spin polarisation is 8%, in favour of the majority spin.", "The remaining notes are on the crystal's structure and ground state.", "The crystal lies 35 meV per atom above another structure of this formula, one from Alexandria in space group Fmmm.", "The magnetic order is undecided, since a rougher run with opposed spins, which are slight within the atomic spheres, ended near or below parallel spins and wasn't followed up. DFT often gives a metal weak moments that the real one lacks, so this one's may not be real."]}, "run_times": {"this_property": ["r²SCAN single point with band energies, 5 runs (6 atoms, 640 k-points, spin-polarised): from 32 s (bands at 108 k-points) to 70 s (bands at 320 k-points) on 16 vCPUs (Intel Xeon), summing to 4.1 min.", "BoltzTraP2, band interpolation and Boltzmann transport, 3 runs (6 atoms, 6 bands): from 4 s (108 irreducible k-points) to 8 s (640 irreducible k-points) on 4 vCPUs (AMD EPYC), summing to 16 s.", "Together these used 67 vCPU-minutes."]}}